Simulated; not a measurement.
{"formula": "CaAuF4", "space_group": "I4/mcm", "property": "band gap", "method": {"name": "HSE06, without phonons or spin–orbit coupling, but for the values that name the coupling", "program": "dft", "known_error": "We have no test on such magnets, and in our tests on 44 magnetic insulators of 3d metals HSE06 missed the measured gap by 0.7 eV on average."}, "notes": ["Whether the gap is direct is judged in the zone of the magnetic cell, which is twice as large as the crystal's primitive cell and folds its bands.", "That is with the moments along c, and is only an estimate, since a magnet's band edges may be other states in the two methods.", "The remaining notes are on the crystal's structure and ground state.", "r²SCAN can choose the wrong magnetic order, or give one to a crystal that really has none."], "structure": {"cell": {"a": 5.525, "c": 11.099}, "sites": [["Ca", "4a", 0, 0, 0.25], ["Au", "4d", 0, 0.5, 0], ["F", "16l", 0.1859, 0.6859, 0.1388]], "relaxed_in": "r²SCAN", "starting_structure": "a calculated one from the Alexandria database"}, "values": {"band_gap_eV": 3.09, "gap_type": "indirect, but nearly direct", "least_direct_gap_eV": 3.11, "band_gap_with_spin_orbit_eV": 2.98, "sizes_of_the_largest_moments_within_atomic_spheres_μB": {"Au": 0.62}}, "ground_state": {"method": "r²SCAN", "program": "dft", "energy_above_hull_meV_per_atom": 63, "band_gap_eV": 1.51, "band_gap_with_spin_orbit_eV": 1.4, "magnetic_order": "antiferromagnetic"}, "notes_on_the_results": {"notes": ["The gap with spin–orbit coupling is HSE06's, less the 0.11 eV that the coupling takes from the gap in r²SCAN on this structure."]}, "run_times": {"this_property": ["HSE06 single point with band energies (24 atoms, 32 k-points, bands at 2 k-points, spin-polarised): 43 s on 16 vCPUs (AMD EPYC)."]}}